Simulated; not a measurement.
{"formula": "Sc2MnZnC", "space_group": "P4/mmm", "property": "magnetic ground state among collinear orders", "method": {"name": "r²SCAN", "program": "dft", "known_error": "On metals of V to Ni other than oxides and halides in our tests, it told rightly whether a magnet has a net moment or is an antiferromagnet in 82 of 96, made strong magnets' net moments 14% too large on average, and gave moments to 13 of 22 that have no magnetic order. Its competing phases and elements may have used any of our builds. Put on one zero, their energies agreed within 0.13 meV per atom in nine of ten, but about one magnetic run in fifty ended in another state."}, "notes": ["The moments are spins alone, and a site's is that within a sphere whose radius is about 0.4 of its atom's shortest bond.", "Plain r²SCAN's moments in the antiferromagnetic metals that we tested were about right where the measured ones are large, but 1 to 2 μB too high where those are about 2 μB or less. Plain r²SCAN also gives moments, small or large, to many metals that have no magnetic order."], "caution": "Some of these results are doubtful; see the notes after them.", "values": {"magnetic_order": "antiferromagnetic", "kind_of_order_is_decided_in_this_method": true, "net_moment_μB_per_formula_unit": 0.0, "site_moments_μB": {"Mn": [2.91, -2.91], "Zn": [0.07, -0.07]}, "list_of_orders": [{"order": "the ground state's order (spins opposed in all of the Mn–Mn pairs at 3.96 Å and none at 4.50 Å)", "energy_meV_per_magnetic_atom": -269}, {"order": "spins opposed in all of the Mn–Mn pairs at 3.96 Å and all at 4.50 Å", "energy_meV_per_magnetic_atom": -187}, {"order": "spins opposed in all of the Mn–Mn pairs at 3.96 Å and half at 4.50 Å", "energy_meV_per_magnetic_atom": -107}, {"order": "parallel spins", "energy_meV_per_magnetic_atom": 0}]}, "structure": {"cell": {"a": 4.517, "c": 3.896}, "sites": [["Sc", "2e", 0, 0.5, 0.5], ["Mn", "1a", 0, 0, 0], ["Zn", "1c", 0.5, 0.5, 0], ["C", "1b", 0, 0, 0.5]], "relaxed_in": "r²SCAN", "starting_structure": "a calculated one from the Open Quantum Materials Database"}, "ground_state": {"method": "r²SCAN", "program": "dft", "energy_above_hull_meV_per_atom": 0}, "notes_on_the_results": {"notes": ["By their coarse meshes of k-points, the list's energies can be several meV off.", "Spins are opposed in all of the Mn–Mn pairs at 3.90 Å and in none at 4.52 Å. The spins form alternating (001) layers, 3.9 Å apart.", "This is the lowest state found from six collinear starts. The list's distances and energies, per Mn, are from rougher runs with fewer k-points, on the structure relaxed from parallel spins. With the two compared states relaxed and with the full k-points, this state lies 288 meV per Mn below parallel spins. The list leaves out further states, from +75 up."]}}